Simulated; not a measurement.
{"material": "amorphous Fe₅₉B₂₇Nb₁₄", "nominal_atomic_percent": {"B": 27.0, "Fe": 59.0, "Nb": 14.0}, "how_its_cells_were_made": "The learned potential PET-OMat-S 1.0 cooled 4 melts of about 100 atoms (starting temperature 2900 to 3200 K) at 79 to 89 K/ps, with its pressure corrected to DFT's, to 45% of their starting temperature, and then to 300 K in a few ps. VASP, in r²SCAN at one k-point, with collinear spin from a ferromagnetic start, then relaxed each glass's atoms and volume at 0 K. So fast a quench leaves more disorder than a real glass has, and the composition may really crystallise or unmix.", "cell": "Number 1 of 4. One cell's values scatter about the glass's.", "atoms_in_the_cell": {"B": 26, "Fe": 58, "Nb": 14}, "structure": {"method": "A learned potential's quench, relaxed in r²SCAN by VASP.", "cubic_cell_side_angstrom": 10.236, "positions_angstrom": {"B": [[0.86, 4.21, 6.07], [0.81, 4.24, 4.28], [4.68, 9.28, 2.52], [7.4, 2.57, 0.2], [1.91, 6.74, 1.84], [4.01, 4.0, 6.01], [3.65, 4.01, 2.99], [7.11, 4.19, 2.56], [3.67, 1.25, 9.23], [7.02, 10.06, 5.84], [7.97, 4.83, 7.0], [0.21, 7.96, 5.5], [0.69, 6.51, 8.41], [6.18, 1.43, 3.92], [8.94, 7.1, 4.99], [5.17, 4.03, 2.21], [9.99, 4.62, 10.05], [5.03, 4.1, 8.63], [9.38, 1.05, 6.23], [8.64, 10.23, 2.4], [0.94, 3.61, 9.31], [5.25, 7.5, 5.06], [4.72, 7.63, 8.73], [6.2, 5.57, 2.03], [5.92, 8.88, 1.26], [1.36, 9.84, 9.16]], "Fe": [[6.67, 10.09, 2.71], [7.32, 0.41, 0.51], [10.06, 0.36, 8.03], [7.26, 8.35, 4.53], [8.23, 0.74, 4.45], [1.0, 7.95, 10.17], [7.36, 3.17, 4.31], [8.42, 2.87, 6.56], [7.96, 6.18, 3.24], [9.26, 2.47, 9.47], [1.74, 5.52, 0.05], [1.62, 1.69, 9.38], [7.22, 3.49, 8.54], [9.85, 4.7, 7.96], [2.64, 7.14, 8.5], [10.02, 6.26, 1.64], [4.22, 2.51, 7.47], [9.32, 4.24, 3.04], [6.26, 6.91, 0.54], [4.65, 2.82, 4.49], [2.26, 0.4, 1.05], [2.27, 2.7, 5.8], [2.8, 9.78, 3.39], [6.03, 4.02, 6.54], [4.76, 0.35, 0.69], [3.29, 9.44, 9.03], [6.17, 1.68, 6.03], [10.0, 2.42, 4.67], [3.65, 0.88, 5.36], [8.87, 9.14, 6.26], [1.83, 4.85, 2.54], [9.06, 6.88, 7.16], [9.21, 6.51, 9.7], [0.28, 0.63, 2.88], [4.18, 5.73, 9.59], [2.36, 0.75, 7.45], [0.51, 6.44, 3.93], [5.75, 7.51, 2.87], [1.12, 8.56, 2.31], [5.28, 9.63, 4.66], [4.93, 0.25, 7.53], [8.47, 8.62, 8.92], [7.13, 6.2, 5.7], [8.22, 4.55, 0.77], [0.46, 2.47, 7.32], [5.63, 1.98, 9.43], [8.5, 2.09, 2.04], [9.4, 8.62, 3.56], [6.15, 2.3, 1.95], [8.2, 8.25, 1.36], [4.38, 1.11, 2.81], [1.34, 6.37, 6.33], [2.71, 4.85, 4.78], [9.28, 4.99, 5.39], [6.03, 9.05, 9.46], [4.05, 5.72, 1.78], [5.94, 4.24, 0.33], [0.87, 8.51, 7.52]], "Nb": [[3.4, 8.67, 6.38], [2.47, 4.44, 7.86], [9.9, 0.09, 0.41], [3.69, 7.97, 0.79], [0.96, 10.22, 5.26], [3.14, 7.31, 3.9], [6.74, 6.03, 8.53], [7.62, 0.71, 8.01], [2.19, 2.23, 3.36], [6.34, 8.31, 7.04], [0.58, 3.0, 1.27], [3.48, 3.17, 0.49], [4.41, 6.15, 6.8], [5.38, 5.24, 4.22]]}}, "density": {"method": "The volume that VASP's r²SCAN gave after the learned potential's quench.", "known_error": "Against 31 measured amorphous metals it was 3% high on average, and its root-mean-square error in a change was 9%.", "g_per_cm3": 7.46}}